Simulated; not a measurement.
{"formula": "HfO2", "space_group": "Pca2_1", "property": "a dopant's or impurity's charge states, levels and formation energy", "of": {"defect": "Y on Hf's site"}, "series": ["Guests on Hf's site in HfO2 (Pca2_1)", "Y on Hf's site in different crystals"], "results": {"r²SCAN": {"method": {"name": "r²SCAN supercell at one k-point, searched from several starting structures in PBEsol, with more supplied afterwards, corrected for its size, and set against HSE06's band edges, with the energies of the states that are stable or nearly so from a larger supercell of 192 atoms", "program": "VASP 6.6.1 for the supercells and the alignment of the band edges, and our DFT code for the host's permittivities, gap in HSE06 and competing phases, with our own scripts for the search, the relaxations and the size correction", "known_error": "As it's run here, 23 levels of single acceptors were 0.20 eV from measured ones on average, or 48% of their mean depth, and mostly too deep. It gave no value for 1 more, which may be the harder ones. The tests of the method as it's run here weren't blind: the calculation, and our rules for which values count, were refined after results on those cases had been seen, though nothing was fitted to them. With earlier builds and no larger supercell, a blind test missed our pass mark on 15 acceptors, whose depths were 0.20 eV from measured ones on average (75% of the mean depth), and mostly too large. Localised holes have come out as much as 0.8 eV too deep, which for Zn in Ga₂O₃ was 108% of the measured depth. Formation energies were checked only for 8 interstitial 3d metals in Si, and were 0.43 eV (16%) from measured ones on average, and mostly too low.", "formation_energies": "They are VASP's, all lowered by 0.10 eV, which is our DFT code's difference from it on single points at a charge of −1, each with its own elements. That is because VASP's PAW files here are lighter."}, "values": {"host_band_gap_in_HSE06_eV": 6.08, "stable_charges": [1, 0, -1], "transition_levels": [{"charges": "+1/0", "above_valence_band_eV": null, "below_conduction_band_eV": null}, {"charges": "0/-1", "rests_on": "the carrier's orbital in the distorted cell without it, which avoids self-interaction", "above_valence_band_eV": 0.81, "below_conduction_band_eV": 5.28, "kind": "hole localised at the defect"}], "formation_energy_with_fermi_level_at_valence_band_top_eV": {"+1": 1.5, "0": 2.0, "-1": 2.81}, "formation_energy_with_fermi_level_in_mid_gap_eV": -0.23, "growth_for_these_energies": {"favours_the_defect": "most", "chemical_potentials_from_elements_at_0_K_eV": {"Y": -8.42, "Hf": -9.15}, "in_equilibrium_with": ["O₂ gas at 1000 K and 1 bar", "solid Y₂Hf₄O₁₁ from our own calculations"]}, "unpaired_electrons": {"+1": 0, "0": 1, "-1": 0}, "capture_of_a_carrier": {"charge_before": 0, "captures": "electron", "zero_phonon_line_eV": 5.28, "relaxation_energy_eV": 1.11, "mean_phonon_energy_meV": 52, "huang_rhys_factor": 21.2, "classical_barrier_to_nonradiative_capture_eV": 3.94, "emission_peak_if_radiative_eV": 4.17, "emission_width_at_300_K_eV": 0.65}, "further_charges_may_be_stable": true}, "bader_charges": {"method": "Bader's partition of r²SCAN's density in our DFT code, on VASP's structures and spins, in units of e. They are usually much smaller than formal charges.", "by_the_cell's_charge": {"+1": {"guest": 2.25, "atom_that_it_replaces": 2.74, "nearest_neighbours": [{"element": "O", "count": 7, "mean_charge": -1.29, "in_the_perfect_crystal": -1.37}]}, "−1": {"guest": 2.25, "atom_that_it_replaces": 2.74, "nearest_neighbours": [{"element": "O", "count": 7, "mean_charge": -1.38, "in_the_perfect_crystal": -1.37}]}}}, "second_code": {"method": "Our DFT code repeated the stable states in r²SCAN as single points on VASP's structures and spins, with its own PAW files and its own energies of the elements. It then searched each for a lower electronic state, with the spin free and the atoms held. The structures, the band edges, any change in a larger supercell and any hydrogen-like estimate are taken from the first calculation, so those aren't checked. For a localised carrier only the closed shell at its structure was repeated, since its energy is taken from that.", "levels_above_valence_band": {"(0/−1)": {"VASP_eV": 0.81, "dft_eV": 0.79, "difference_as_percent_of_the_gap": -0.3}}, "formation_energy_from_the_elements_in_mid_gap": {"VASP_eV": 0.6, "dft_eV": 0.5, "difference_as_percent": -17.1}, "search_by_charge": {"+1": "It found no state more than 0.05 eV lower.", "−1": "It found no state more than 0.05 eV lower."}}}, "HSE06": {"method": {"name": "HSE06 supercell at one k-point, with the atoms relaxed from where r²SCAN left them after a search in PBEsol, and from the structures that were supplied afterwards, and corrected for its size, with r²SCAN's changes of energy in a larger supercell of 192 atoms", "program": "Our DFT code, after the semilocal runs in VASP 6.6.1, with our own scripts for the search, the relaxations and the size correction", "known_error": "As it's run here, 22 levels of single acceptors were 0.12 eV from measured ones on average, or 29% of their mean depth. It gave no value for 2 more, which may be the harder ones. The tests of the method as it's run here weren't blind: the calculation, and our rules for which values count, were refined after results on those cases had been seen, though nothing was fitted to them. It usually binds a localised hole less deeply than the study in r²SCAN does."}, "values": {"host_band_gap_eV": 6.09, "stable_charges": [1, -1], "transition_levels": [{"charges": "+1/-1", "above_valence_band_eV": 0.81, "below_conduction_band_eV": 5.28}], "further_charges_may_be_stable": true}}, "DD-RSH-CAM": {"method": {"name": "DD-RSH-CAM supercell at one k-point, with the atoms relaxed from where r²SCAN left them after a search in PBEsol, and from the structures that were supplied afterwards, and corrected for its size, with r²SCAN's changes of energy in a larger supercell of 192 atoms", "program": "Our DFT code, after the semilocal runs in VASP 6.6.1, with our own scripts for the search, the relaxations and the size correction", "known_error": "As it's run here, 20 levels of single acceptors were 0.53 eV from measured ones on average, or 122% of their mean depth, and mostly too deep. We count that as a miss. It gave no value for 4 more, which may be the harder ones. The tests of the method as it's run here weren't blind: the calculation, and our rules for which values count, were refined after results on those cases had been seen, though nothing was fitted to them. Localised holes have come out over 1 eV too deep, which for Li in MgO is over 150% of the measured depth."}, "values": {"host_band_gap_eV": 7.12, "stable_charges": [1, -1], "transition_levels": [{"charges": "+1/-1", "above_valence_band_eV": 1.53, "below_conduction_band_eV": 5.59}], "further_charges_may_be_stable": true}}}, "agreement": "The functionals r²SCAN, HSE06 and DD-RSH-CAM agree that this defect can turn positive (a donor level) or negative (an acceptor level), but not on its charges: in r²SCAN it is stable at a charge of +1, 0 and −1; in HSE06 and DD-RSH-CAM at +1 and −1. A level counts here however deep it is, and needn't dope the crystal. Further charges may be stable in each. The one level that can be compared is (+1/−1): HSE06 and DD-RSH-CAM put it 13% and 21% of the way up their gaps, and differ by 8% of the gap. Levels that aren't settled in r²SCAN are left out of this comparison, and may differ more. These results aren't independent: they share the structures that were supplied, the hybrids otherwise start from r²SCAN's structures and spins, or from each other's, and try no other charge, and r²SCAN takes HSE06's band edges.", "formation_energy_from_the_elements_in_mid_gap": {"about": "The guest comes from its element at 0 K, and any atom that it replaces returns to its own, so no compound limits their chemical potentials. The Fermi level is in the middle of HSE06's gap, and each method has its own lowest charge there. The elements have r²SCAN's structures and magnetic orders in each method, but for weak moments and moves worth under 0.05 eV, and any change that r²SCAN found in a larger supercell is added in each. Unless it's noted otherwise, the r²SCAN and rev-vdW-DF2 values are VASP's, shifted by our DFT code's difference from it on single points in r²SCAN. The HSE06 value comes from the same code and supercells as its levels, with no dispersion forces. The rev-vdW-DF2 value comes from single points in VASP on r²SCAN's structures and spins, at each charge within 0.5 eV of the lowest in r²SCAN. HSE06's and rev-vdW-DF2's formation energies haven't been checked against measurements. HSE06's value rests on elemental Hf and Y, and a hybrid is poorly suited to a metal with partly filled d bands.", "r²SCAN": {"program": "VASP, shifted towards our DFT code", "charge": -1, "energy_eV": 0.5}, "HSE06": {"program": "our DFT code", "charge": -1, "energy_eV": 0.52, "by_charge_with_fermi_level_at_valence_band_top_eV": {"+1": 1.95, "−1": 3.57}}, "rev-vdW-DF2": {"program": "VASP, shifted towards our DFT code", "charge": -1, "energy_eV": 0.38}, "agreement": {"on_the_sign": "they agree", "spread_eV": 0.14, "spread_as_percent_of_the_mean_size": 30}}, "explaining_quantities": {"about": "These are for the first supercell, and the charges that came out stable, except those whose energy is only an estimate. Each functional relaxes from the last one's structure, and stops once it's predicted to gain under 8 meV more (16 in r²SCAN, after its first step), so distances may be a few hundredths of an Å off its own minimum, or still the last one's. One k-point can split bonds that should be equal, by as much as 6% for a soft centre in a narrow gap, and so a splitting of that size doesn't show a real distortion. A guest's move off its site may be false too. Orbitals are Kohn–Sham ones at the supercell's one k-point, which misses the band edges, and count from that functional's own valence-band top with no correction for the cell's charge, so they aren't transition levels. The nearest atoms needn't all be bonded.", "host_band_edges_on_r²SCAN's_structure_with_the_mean_potentials_aligned": {"r²SCAN": {"valence_band_top_eV": 0.0, "conduction_band_bottom_eV": 4.9}, "HSE06": {"valence_band_top_eV": -0.73, "conduction_band_bottom_eV": 5.36}}, "host_static_permittivity_in_r²SCAN_principal_values": [19.2, 22.0, 23.7], "r²SCAN": {"moments_and_shares": "within VASP's atomic spheres", "nearest_atoms_of_the_replaced_atom_Å": {"O": [2.03, 2.11, 2.13, 2.13, 2.14, 2.23, 2.26]}, "by_charge": {"+1": {"nearest_atoms_Å": {"O": [2.2, 2.25, 2.25, 2.26, 2.26, 2.27, 2.39]}, "guest_off_its_site_Å": 0.07, "largest_move_of_a_host_atom_Å": 0.87, "the_cell's_moment_μB": 0, "highest_filled_orbital": {"eV": -0.08, "percent_on_the_guest": 0}, "lowest_empty_orbital": {"eV": 3.56, "percent_on_the_guest": 4}}, "0": {"nearest_atoms_Å": {"O": [2.15, 2.23, 2.26, 2.27, 2.32, 2.34, 2.36]}, "guest_off_its_site_Å": 0.05, "largest_move_of_a_host_atom_Å": 0.23, "percent_of_the_trapped_carrier_on_the_guest": 2}, "-1": {"no_atom_moved_in_this_functional": true, "nearest_atoms_Å": {"O": [2.15, 2.21, 2.27, 2.27, 2.29, 2.34, 2.36]}, "guest_off_its_site_Å": 0.05, "largest_move_of_a_host_atom_Å": 0.17, "the_cell's_moment_μB": 0, "highest_filled_orbital": {"eV": -0.06, "percent_on_the_guest": 0}, "lowest_empty_orbital": {"eV": 5.01, "percent_on_the_guest": 0}}}}, "HSE06": {"moments_and_shares": "Hirshfeld's and Voronoi's, in our DFT code", "nearest_atoms_of_the_replaced_atom_Å": {"O": [2.03, 2.11, 2.13, 2.13, 2.14, 2.23, 2.25]}, "by_charge": {"+1": {"nearest_atoms_Å": {"O": [2.19, 2.24, 2.24, 2.24, 2.26, 2.26, 2.38]}, "guest_off_its_site_Å": 0.07, "largest_move_of_a_host_atom_Å": 0.89, "the_cell's_moment_μB": 0, "highest_filled_orbital": {"eV": -0.07, "percent_on_the_guest": 0}, "lowest_empty_orbital": {"eV": 5.33, "percent_on_the_guest": 2}}, "-1": {"nearest_atoms_Å": {"O": [2.14, 2.21, 2.26, 2.26, 2.29, 2.33, 2.34]}, "guest_off_its_site_Å": 0.05, "largest_move_of_a_host_atom_Å": 0.16, "the_cell's_moment_μB": 0, "highest_filled_orbital": {"eV": -0.07, "percent_on_the_guest": 0}, "lowest_empty_orbital": {"eV": 6.19, "percent_on_the_guest": 0}}}}, "DD-RSH-CAM": {"moments_and_shares": "Hirshfeld's and Voronoi's, in our DFT code", "nearest_atoms_of_the_replaced_atom_Å": {"O": [2.03, 2.11, 2.12, 2.13, 2.14, 2.23, 2.27]}, "by_charge": {"+1": {"nearest_atoms_Å": {"O": [2.19, 2.24, 2.24, 2.25, 2.25, 2.26, 2.39]}, "guest_off_its_site_Å": 0.07, "largest_move_of_a_host_atom_Å": 0.91, "the_cell's_moment_μB": 0, "highest_filled_orbital": {"eV": -0.08, "percent_on_the_guest": 0}, "lowest_empty_orbital": {"eV": 6.54, "percent_on_the_guest": 3}}, "-1": {"nearest_atoms_Å": {"O": [2.15, 2.21, 2.26, 2.26, 2.28, 2.33, 2.35]}, "guest_off_its_site_Å": 0.05, "largest_move_of_a_host_atom_Å": 0.16, "the_cell's_moment_μB": 0, "highest_filled_orbital": {"eV": -0.06, "percent_on_the_guest": 0}, "lowest_empty_orbital": {"eV": 7.23, "percent_on_the_guest": 0}}}}}, "structure": {"host": {"relaxed_in": "r²SCAN", "relaxed_by": "our DFT code", "cell": {"a": 5.246, "b": 5.03, "c": 5.059}, "sites": [["Hf", "4a", 0.0325, 0.2329, 0], ["O", "4a", 0.1329, 0.4299, 0.3604], ["O", "4a", 0.2322, 0.9611, 0.75]], "starting_structure": "a calculated one from the Materials Project"}, "defect_in_r²SCAN": {"supercell_vectors_Å": [[10.492, 0.0, 0.0], [5.246, -10.06, 0.0], [5.246, 0.0, -10.118]], "the_16_nearest_atoms_from_the_guest_by_charge_Å": {"+1": [["O", -1.49, -0.98, 1.29], ["O", 1.11, -1.42, -1.35], ["O", 1.75, 1.14, -0.84], ["O", 1.25, -1.36, 1.3], ["O", -1.24, 1.65, -0.92], ["O", 0.59, 1.11, 1.89], ["O", -1.65, -1.05, -1.39], ["O", -2.67, 1.25, -0.95], ["O", -2.05, 1.77, 1.74], ["Hf", 2.26, 0.06, 2.54], ["Hf", -0.37, -2.28, 2.52], ["Hf", 2.27, 0.06, -2.57], ["Hf", -0.34, -2.3, -2.56], ["Hf", 2.58, -2.32, -0.02], ["Hf", -2.64, -2.28, -0.02], ["O", -0.88, -3.29, -0.75]], "0": [["O", -0.88, 1.81, -0.77], ["O", -1.41, -1.06, 1.36], ["O", 1.84, 1.05, -0.8], ["O", 1.16, -1.46, -1.3], ["O", -1.61, -1.08, -1.28], ["O", 1.3, -1.41, 1.35], ["O", 0.73, 1.1, 1.95], ["O", -1.95, 1.62, 1.79], ["Hf", 2.33, -0.02, -2.51], ["Hf", -0.29, -2.36, -2.49], ["O", 0.58, 0.99, -3.25], ["Hf", -0.32, -2.38, 2.57], ["Hf", -2.59, -2.37, 0.04], ["Hf", 2.36, -0.12, 2.61], ["O", -0.83, -3.37, -0.68], ["Hf", 2.65, -2.35, 0.02]], "-1": [["O", -0.88, 1.79, -0.81], ["O", -1.42, -1.09, 1.3], ["O", 1.85, 1.03, -0.81], ["O", 0.62, 1.0, 1.95], ["O", 1.15, -1.46, -1.34], ["O", 1.31, -1.44, 1.3], ["O", -1.62, -1.09, -1.33], ["O", -2.02, 1.63, 1.75], ["Hf", 2.32, -0.03, 2.53], ["Hf", 2.32, -0.03, -2.55], ["O", 0.57, 0.98, -3.28], ["Hf", -0.31, -2.36, -2.54], ["Hf", -0.31, -2.38, 2.52], ["Hf", -2.6, -2.39, -0.01], ["Hf", 2.65, -2.36, -0.03], ["O", -0.83, -3.38, -0.73]]}}}, "notes": {"on all the methods": ["Charges from +1 to −1 were calculated, in a supercell of 96 atoms whose images lie 10.5 Å apart. There, at one mean-value k-point, away from Γ, VASP relaxed 59 defect structures with PBEsol, and then, with r²SCAN, the best at each charge that the defect held. A relaxation stops, often at its first step in the second functional, once it is predicted to gain under 4 meV more in the first or 8 meV in the second (16 after its first step), and that gain is counted. One that runs out of steps may have up to 50 meV left. The size correction (after Kumagai and Oba) uses a static permittivity of 19 to 24 by axis. Of the structures in PBEsol, 16 began from random distortions, at charges of +1 and −1, and eleven of these came to no usable end. Where PBEsol left other forms near the best there, the lowest few were relaxed in r²SCAN too. Last, at +1, 16 in PBEsol began with two of the host's O atoms joined. That stage found no clearly lower state that is counted. After all that, one more structure was supplied, since other runs of ours suggested a lower state or a further stable charge. At +1 there was one from a separate search of ours for the same defect, in r²SCAN and HSE06, whose moves of the atoms were copied from a wider supercell. That one was relaxed in r²SCAN in the first supercell and, if it was sound there, in the larger one, which decides. That lowered r²SCAN's own state by 0.15 eV at +1. No such find was supplied at other charges, whose changes in the larger supercell stay as they were.", "The search didn't go past a charge of +1, at which two O are bonded to each other. Such a state can often take a further hole, so a higher charge may be stable.", "This Y has no valence electron left to give once the defect's charge is −1, so at +1 the further holes are on the host's atoms.", "Only the nearest neighbours are listed, so longer bonds may be left out.", "Every value leaves out spin–orbit coupling, which in r²SCAN narrows the host's gap by 0.05 eV (1%).", "The host was relaxed with its symmetry kept. On a coarser k-mesh that both codes took, VASP's gap with the supercell's PAW files differs from our DFT code's in HSE06 by −0.092 eV (−1.5%), and in DD-RSH-CAM by −0.169 eV (−2.4%). The conduction-band bottom is set by our DFT code's gap, so depths below it from VASP's cells would change by as much against VASP's own.", "DD-RSH-CAM's share of exact exchange comes from the electronic permittivity in r²SCAN, and wasn't made self-consistent. Fitted to the screening in the random-phase approximation on r²SCAN's bands, its inverse range is 1.53 Å⁻¹.", "The search can still miss a lower structure. In 91 settled defects of a random sample, twelve further random starting structures at each charge that they held lowered the least energy at some Fermi level by over 0.1 eV in 11, in r²SCAN's first supercell. The median of those falls was 0.4 eV (17% of the gap), and the largest 1.9 eV. Counting unstable charges too, 27 of 424 states fell by over 0.1 eV. This record's values include no such further random structures.", "To scale any error here, 0.1 eV is 1.6% of this crystal's gap in HSE06. The tests and other runs of ours that the methods' notes cite mostly used earlier builds of the programs."], "on r²SCAN": ["Aligned by the mean electrostatic potential, HSE06's valence-band top lies 0.73 eV below r²SCAN's, and its conduction-band bottom 0.46 eV above r²SCAN's, whose gap is 4.90 eV with the supercell's settings. Unless it is said below, a deep level stays put while those edges move, so its depth changes by that edge's shift.", "With r²SCAN, VASP also relaxed the states that are stable or nearly so in a larger supercell, of 192 atoms whose images lie 14.3 Å apart, and corrected them likewise. That changed their energies by 0.00 eV at +1, 0.00 eV at 0 with the hole trapped, 0.00 eV at 0 with the hole trapped in another way and −0.02 eV at −1. The results include those changes, while the structures and the relaxation that follows a capture are the first cell's. Any other charge takes the change of the nearest one that was repeated without a trapped carrier. Counting from the valence-band top, the first cell alone gave (+1/0) unsettled at 0.51 eV; (0/−1) at 0.82 eV.", "The level (+1/0) isn't settled, since if the localised hole comes out too deep, it comes out too near the valence band. The crossing (+1/−1) doesn't depend on that, and lies 0.66 eV above the valence-band top. At the level (0/−1) the hole is localised on a pair of O that were 2.68 Å apart. Its energy is taken from the orbital that it empties, in the distorted cell with that orbital filled, since r²SCAN would spread it out, and moves with the valence-band top from r²SCAN to HSE06.", "At a charge of −1, it has 7 O at 2.15 to 2.36 Å, where Hf had 7 O at 2.03 to 2.24 Å. At a charge of +1, it has 7 O at 2.20 to 2.39 Å, where Hf had 7 O at 2.03 to 2.24 Å, and one O atom has moved 0.9 Å towards the defect's site, and two O have formed a bond of 1.48 Å. At a charge of 0 the defect has the localised hole. It is shared by two O, which close from 2.68 to 2.42 Å and hold 51% and 27% of its orbital.", "At a charge of 0 the defect can capture an electron from the conduction-band bottom, which frees 5.28 eV. The atoms then move, by 2.7 amu^½ Å in mass-weighted distance, and give 1.11 eV to phonons, so the emission peaks at 4.17 eV. Of that relaxation, 0.31 eV is the correction for the cell's size, mostly for the ions' polarisation beyond it. The motion and its forces are only those within the cell. By the forces that set off that motion, the phonons' mean energy is 52 meV, and so the Huang–Rhys factor is 21. That makes the band 0.57 eV wide at half its height in the cold, and 0.65 eV at 300 K. The two states' parabolas cross 3.9 eV up, which is the classical barrier to capture without light. Any error in HSE06's gap passes into these energies. Stiff modes rule the phonons' mean energy, so the Huang–Rhys factor is a lower bound. The electron is taken from its band's edge, though by this method it first traps itself in this crystal, by 0.36 eV, which would lower the zero-phonon line by as much. In our tests of an earlier version of this method in GaN, emission peaks were 0.15 to 0.9 eV too low, or 4 to 26% of its gap.", "By this method a hole also traps itself in the perfect crystal, by 0.57 eV, so no more than the rest of its depth binds it to the defect.", "These numbers aren't settled, and are only for information. Counted from the valence-band top, the runs put the level (+1/0) at 0.51 eV.", "O₂ is taken as no richer than at 1000 K and 1 bar, and all else is at 0 K. With the Fermi level less than 3.27 eV below the conduction-band bottom its energy is below zero, so it would form until it had pushed the Fermi level back.", "The charge 0 is stable by only 0.15 eV, which is within this method's error, so it may not be stable at all. Where Y has a partly filled d shell, its levels are less sure, since r²SCAN misplaces such a shell. HSE06 often makes so wide a gap too narrow, by a few tenths of an eV or, in the widest, by over 2 eV, so levels may lie further from one edge or both than is given, and one just inside the true gap may be missed. The edges' error also passes into the formation energies of charged states, and of those with a shallow or localised carrier.", "The chemical potentials rest on energies at 0 K in r²SCAN, by our DFT code, of the elements, the host and any competing phases, each relaxed within its symmetry and searched for lower magnetic states in small cells. Those phases were picked from lists of known and predicted crystals by earlier calculations and learned potentials' estimates, so one may have been missed. Unmeasured cells that seem to be only the host with a little of the guest weren't counted.", "The potentials depend on a compound of which our lists have no measured structure. If it isn't really so stable, the defect would usually cost less.", "Between the charges +1 and −1 this Y's Bader charge changes by only 0.01 e, so the carriers that make that difference probably lie mostly on the host's atoms."], "on HSE06": ["Our DFT code then relaxed the perfect cell and four of the defect's structures in HSE06, on the same lattice. The perfect cell's atoms moved by up to 0.01 Å, which gained 0.01 eV, and the defect's structures were given the same moves beforehand. The valence-band top and the gap of 6.09 eV are HSE06's by our DFT code for the crystal's own cell, whose atoms were relaxed likewise, but on a k-mesh and with its symmetry kept. That widened the gap by 0.01 eV.", "At each structure's end our DFT code searched for a lower electronic state, with the net spin free. The atoms were held in that search, so it can miss a state that is lower only once they have moved. For the states that count it found none more than 0.03 eV lower.", "Last, this hybrid relaxed the defect straight from each supplied structure. At +1 that gave the state that counts, whose gain on relaxing is from there.", "With r²SCAN, VASP also relaxed the states that are stable or nearly so in a larger supercell, of 192 atoms whose images lie 14.3 Å apart, and corrected them likewise. That changed their energies by 0.00 eV at +1, 0.00 eV at 0 and −0.02 eV at −1. HSE06 wasn't run in that cell, and its energies at those charges are given the same changes. Any other charge takes the change of the nearest one that was repeated without a trapped carrier. Where its own hole is spread and not trapped, that state takes the change of the one without it.", "As the Fermi level rises through the gap, the defect's charge goes from +1 to −1. (+1/−1) lies 0.81 eV above the valence-band top and 5.28 eV below the conduction-band bottom. It takes more than one electron at once (negative U), and there the charge 0 lies 0.24 eV higher.", "Counting from the valence-band top, the study from r²SCAN's energies, in HSE06's gap of 6.08 eV on r²SCAN's structure, has (+1/0) unsettled at 0.51 eV; (0/−1) at 0.80 eV. That study's energy at a charge of 0 isn't plain r²SCAN's, whose self-interaction tends to spread a carrier. The trapped hole's energy is taken from its orbital, as calculated in the same structure without that carrier.", "At a charge of −1, it has 7 O at 2.14 to 2.34 Å, where Hf had 7 O at 2.03 to 2.24 Å. At a charge of +1, it has 7 O at 2.19 to 2.38 Å, where Hf had 7 O at 2.03 to 2.24 Å, and one O atom has moved 0.9 Å towards the defect's site, and two O have formed a bond of 1.45 Å.", "The defect's own relaxation in HSE06 gained 0.38 eV at +1, 0.02 eV at 0 and 0.00 eV at −1. With self-interaction taken out, the study in r²SCAN traps a hole 0.80 eV from the valence-band top, at a charge of 0. Methods can differ by half an eV or more on such a carrier, even on one structure.", "The following capture's numbers are only for information, and aren't settled, since one of its two states isn't counted as stable. At a charge of 0 the defect can capture an electron from the conduction-band bottom, which frees 5.53 eV. The atoms then move, by 2.9 amu^½ Å in mass-weighted distance, and give 1.25 eV to phonons, so the emission peaks at 4.27 eV. Of that relaxation, 0.30 eV is the correction for the cell's size, mostly for the ions' polarisation beyond it. The motion and its forces are only those within the cell. By the forces that set off that motion, the phonons' mean energy is 54 meV, and so the Huang–Rhys factor is 23. That makes the band 0.61 eV wide at half its height in the cold, and 0.69 eV at 300 K. The two states' parabolas cross 3.6 eV up, which is the classical barrier to capture without light. Any error in HSE06's gap passes into these energies. This capture is at the level (0/−1), 0.57 eV above the valence-band top and 5.53 eV below the conduction-band bottom. That isn't among the levels above, since the state at a charge of 0 misses being stable by 0.24 eV where it comes nearest. In that state, with one unpaired electron and 85% of the atoms' spin on two O, it has 7 O at 2.14 to 2.36 Å, where Hf had 7 O at 2.03 to 2.24 Å.", "HSE06 often makes so wide a gap too narrow, by a few tenths of an eV or, in the widest, by over 2 eV, so levels may lie further from one edge or both than is given, and one just inside the true gap may be missed."], "on DD-RSH-CAM": ["Our DFT code then relaxed the perfect cell and four of the defect's structures in DD-RSH-CAM, on the same lattice. The perfect cell's atoms moved by up to 0.01 Å, which gained 0.03 eV, and the defect's structures were given the same moves beforehand. The valence-band top and the gap of 7.12 eV are DD-RSH-CAM's by our DFT code for the crystal's own cell, whose atoms were relaxed likewise, but on a k-mesh and with its symmetry kept. That widened the gap by 0.03 eV. DD-RSH-CAM's share of exact exchange falls from 100% at short range to 21% at long range, which is the inverse of the crystal's electronic permittivity, and is half way between at 0.3 Å. Where a band edge is made of d levels whose shell isn't full, DD-RSH-CAM's gap can be far too wide: by 1 to 3 eV in the monoxides from MnO to NiO (Liu et al., 2020, J. Phys.: Condens. Matter 32, 015502). In our tests it is 0.7 eV too wide in TiO₂, whose shell is empty, and in LiCoO₂, whose cobalt has no moment, it is 6.5 eV where HSE06 gives 4.2.", "At each structure's end our DFT code searched for a lower electronic state, with the net spin free. The atoms were held in that search, so it can miss a state that is lower only once they have moved. For the states that count it found none more than 0.03 eV lower.", "Last, this hybrid relaxed the defect straight from each supplied structure. At +1 that gave the state that counts, whose gain on relaxing is from there.", "With r²SCAN, VASP also relaxed the states that are stable or nearly so in a larger supercell, of 192 atoms whose images lie 14.3 Å apart, and corrected them likewise. That changed their energies by 0.00 eV at +1, 0.00 eV at 0 and −0.02 eV at −1. DD-RSH-CAM wasn't run in that cell, and its energies at those charges are given the same changes. Any other charge takes the change of the nearest one that was repeated without a trapped carrier. Where its own hole is spread and not trapped, that state takes the change of the one without it.", "As the Fermi level rises through the gap, the defect's charge goes from +1 to −1. (+1/−1) lies 1.53 eV above the valence-band top and 5.59 eV below the conduction-band bottom. It takes more than one electron at once (negative U), and there the charge 0 lies 0.16 eV higher.", "Counting from the valence-band top, the study from r²SCAN's energies, in HSE06's gap of 6.1 eV, has (+1/0) unsettled at 0.51 eV; (0/−1) at 0.80 eV. That puts (0/−1) 5.28 eV below HSE06's conduction-band bottom. That study's energy at a charge of 0 isn't plain r²SCAN's, whose self-interaction tends to spread a carrier. The trapped hole's energy is taken from its orbital, as calculated in the same structure without that carrier.", "At a charge of −1, it has 7 O at 2.15 to 2.35 Å, where Hf had 7 O at 2.03 to 2.25 Å. At a charge of +1, it has 7 O at 2.19 to 2.39 Å, where Hf had 7 O at 2.03 to 2.25 Å, and one O atom has moved 0.9 Å towards the defect's site, and two O have formed a bond of 1.44 Å.", "The defect's own relaxation in DD-RSH-CAM gained 0.39 eV at +1, 0.08 eV at 0 and 0.01 eV at −1. With self-interaction taken out, the study in r²SCAN traps a hole 0.80 eV from the valence-band top, at a charge of 0. Methods can differ by half an eV or more on such a carrier, even on one structure.", "The following capture's numbers are only for information, and aren't settled, since one of its two states isn't counted as stable. At a charge of 0 the defect can capture an electron from the conduction-band bottom, which frees 5.75 eV. The atoms then move, by 3.2 amu^½ Å in mass-weighted distance, and give 1.36 eV to phonons, so the emission peaks at 4.39 eV. Of that relaxation, 0.31 eV is the correction for the cell's size, mostly for the ions' polarisation beyond it. The motion and its forces are only those within the cell. By the forces that set off that motion, the phonons' mean energy is 52 meV, and so the Huang–Rhys factor is 26. That makes the band 0.62 eV wide at half its height in the cold, and 0.72 eV at 300 K. The two states' parabolas cross 3.5 eV up, which is the classical barrier to capture without light. Any error in DD-RSH-CAM's gap passes into these energies. This capture is at the level (0/−1), 1.37 eV above the valence-band top and 5.75 eV below the conduction-band bottom. That isn't among the levels above, since the state at a charge of 0 misses being stable by 0.16 eV where it comes nearest. In that state, with one unpaired electron and 77% of the atoms' spin on one O, it has 7 O at 2.15 to 2.36 Å, where Hf had 7 O at 2.03 to 2.25 Å."]}, "run_times": ["HSE06 single point, with a search for lower states, in our DFT code (96 atoms): 19 s on one H200.", "HSE06 relaxation, with a search for lower states, in our DFT code (96 atoms): 15 s on one H200.", "HSE06 band edges of the host in our DFT code (12 atoms): 23 s on 16 vCPUs (AMD EPYC).", "HSE06 relaxation of the host's own cell in our DFT code (12 atoms): 108 s on 8 vCPUs (Intel Xeon).", "HSE06 band edges of the host in our DFT code (12 atoms): 85 s on 8 vCPUs (Intel Xeon).", "HSE06 relaxation, with a search for lower states, in our DFT code, 4 runs (96 atoms): 980 to 3,377 s each on 8 vCPUs (AMD EPYC, AMD EPYC 9755, Intel Xeon).", "DD-RSH-CAM single point, with a search for lower states, in our DFT code (96 atoms): 38 s on one H200.", "DD-RSH-CAM relaxation, with a search for lower states, in our DFT code (96 atoms): 28 s on one H200.", "DD-RSH-CAM band edges of the host in our DFT code (12 atoms): 36 s on 16 vCPUs (AMD EPYC).", "DD-RSH-CAM relaxation of the host's own cell in our DFT code (12 atoms): 129 s on 8 vCPUs (AMD EPYC).", "DD-RSH-CAM band edges of the host in our DFT code (12 atoms): 186 s on 8 vCPUs (Intel Xeon).", "DD-RSH-CAM relaxation, with a search for lower states, in our DFT code, 4 runs (96 atoms): 1,498 to 4,489 s each on 8 vCPUs (AMD EPYC, AMD EPYC 9755).", "HSE06 single point, with a search for lower states, in our DFT code (96 atoms): 307 s on 8 vCPUs (AMD EPYC).", "DD-RSH-CAM single point, with a search for lower states, in our DFT code (96 atoms): 532 s on 8 vCPUs (AMD EPYC).", "HSE06 single point of a reference in our DFT code, 2 runs (2 atoms): 32 to 61 s each on 8 vCPUs (AMD EPYC).", "r²SCAN single point, with a search for lower states, in our DFT code, 4 runs (96 atoms): 86 to 264 s each on 8 vCPUs (AMD EPYC, AMD EPYC 9755, Intel Xeon).", "r²SCAN single point of a reference in our DFT code, 2 runs (2 atoms): 7 to 11 s each on 8 vCPUs (AMD EPYC, Intel Xeon)."]}